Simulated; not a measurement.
{"formula": "PuTaO6", "space_group": "C2/m", "property": "Bader charges", "method": {"name": "r²SCAN+U (U = 1 eV on Pu), with Bader's analysis of the density", "program": "our DFT code", "known_error": "In our tests on over 100 crystals, our DFT code's and VASP's mean charges of an element differed by 0.01 e in the median, and by about 0.3 e at most, in perchlorates, where our DFT code's match a calculation with all the electrons."}, "notes": ["A Bader charge is not an oxidation state: in a salt it's usually smaller, and in an alloy it also counts how the atoms share the space.", "Our own script averages the atoms' charges, and gives any maximum of the density on a bond between two like atoms of a non-metal or metalloid to those atoms.", "The values leave out spin–orbit coupling.", "The remaining notes are on the crystal's structure and ground state.", "With spin–orbit coupling a gap in r²SCAN+U is usually too narrow, so it needn't be nearer the real one than the gap without.", "r²SCAN+U can choose the wrong magnetic order, or give one to a crystal that really has none."], "caution": "The crystal's structure or ground state is in some doubt; see the notes after the results.", "values": {"mean_charges_e": {"Pu": 2.89, "Ta": 3.06, "O": -0.99}, "mean_basin_volumes_Å3": {"Pu": 13.1, "Ta": 9.1, "O": 15.4}}, "structure": {"cell": {"a": 9.421, "b": 5.594, "c": 5.432, "beta": 125.3}, "sites": [["Pu", "2a", 0, 0, 0], ["Ta", "2d", 0, 0.5, 0.5], ["O", "4i", 0.2511, 0, 0.3405], ["O", "8j", 0.0451, 0.2515, 0.7935]], "relaxed_in": "r²SCAN+U (U = 1 eV on Pu)", "starting_structure": "a calculated one from the Alexandria database"}, "ground_state": {"method": "r²SCAN+U", "program": "our DFT code", "energy_above_hull_meV_per_atom": 255, "magnetic_order": "antiferromagnetic"}, "notes_on_the_results": {"notes": ["The remaining notes are on the crystal's structure and ground state.", "The ground state's moments on plutonium are the spins alone, without the orbital moments that spin–orbit coupling brings. The real moments on plutonium, and their order, may be quite different, or they may vanish."]}, "run_times": {"this_property": ["Our DFT code, r²SCAN+U single point with Bader charges (16 atoms, 192 k-points, spin-polarised): 31 s on 16 vCPUs (Intel Xeon)."]}}